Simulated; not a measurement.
{"formula": "Ni7Sn", "space_group": "P-6m2", "property": "relaxed structure and formation energy", "method": {"name": "r²SCAN", "program": "dft", "known_error": "On magnetic metals in our tests, it missed measured formation enthalpies by 0.08 eV per atom and volumes by 2% on average. Its competing phases and elements may have used any of our builds. Put on one zero, their energies agreed within 0.13 meV per atom in nine of ten, but about one magnetic run in fifty ended in another state."}, "notes": ["A learned potential took the relaxation's first steps, and DFT finished it. No distortion of lower symmetry was looked for, except any that an order of spins or orbitals brings, so the crystal may be unstable against one.", "The values with spin–orbit coupling rest on a further run, with no atom moved and the spins started along c. All the others leave it out.", "The hull is built from a list of measured and predicted phases of these elements, in the same method. Most of those were relaxed by a learned potential and then loosely by DFT, which in a few left the potential's cell as it was.", "In our tests the cohesive energies of 22 transition metals missed by 0.4 eV per atom on average, and a compound carries its elements' errors in proportion.", "The states at the Fermi level are averaged over about 0.1 eV.", "A label such as Ni1 counts that element's sites, in the structure's order.", "The formation energy is relative to ferromagnetic fcc Ni and grey Sn.", "Our list of phases has no other structure of this formula, so none was compared.", "r²SCAN puts grey tin, the reference for Sn, about 0.1 eV per atom too far below white tin, the metal (against the real difference in Mehl et al., arXiv:2010.07168). So a metal's formation energy can be about 0.1 eV too high for each Sn atom, as our fit to measured intermetallics also finds, with a wide scatter. That changes its energy above the hull only where elemental Sn is a competing phase.", "r²SCAN can give a metal moments that are too large, or that the real one lacks, and can choose the wrong order."], "values": {"formation_energy_eV_per_atom": 0.018, "energy_above_hull_meV_per_atom": 85, "cohesive_energy_eV_per_atom": 4.46, "band_gap_eV": 0.0, "states_at_fermi_level_per_eV_per_atom": 1.19, "unenhanced_sommerfeld_coefficient_mJ_per_K2_per_mol_of_atoms": 2.81, "density_g_per_cm3": 9.45, "volume_Å3_per_atom": 11.63, "magnetic_order": "ferromagnetic", "kind_of_order_is_decided_in_this_method": true, "net_moment_μB_per_formula_unit": 3.7, "formation_energy_with_spin_orbit_eV_per_atom": 0.018, "band_gap_with_spin_orbit_eV": 0.0, "states_at_fermi_level_with_spin_orbit_per_eV_per_atom": 1.25, "dimensions_of_bonding": 3, "is_polar": false, "nearest_neighbours_Å": {"Ni–Ni": 2.41, "Ni–Sn": 2.55}, "neighbours": {"Ni1": "12 Ni (6 at 2.53 and 6 at 2.55 Å) [anticuboctahedron]", "Ni2": "10 Ni at 2.41 to 2.68 Å and 2 Sn at 2.59 Å [anticuboctahedron]", "Ni3": "10 Ni (4 at 2.52, 4 at 2.53 and 2 at 2.56 Å) and 2 Sn at 2.55 Å [anticuboctahedron]", "Sn": "12 Ni (6 at 2.55 and 6 at 2.59 Å) [anticuboctahedron]"}, "lowest_mixture_of_other_formulas": [{"formula": "Ni", "share_of_atoms": 0.688}, {"formula": "Ni3Sn2", "space_group": "Pnma", "share_of_atoms": 0.312, "formation_energy_eV_per_atom": -0.215, "structure_is_from": "the Materials Project"}], "energy_above_that_mixture_meV_per_atom": 85}, "structure": {"cell": {"a": 5.091, "c": 4.145}, "sites": [["Ni", "1a", 0, 0, 0], ["Ni", "3j", 0.5089, 0.4911, 0], ["Ni", "3k", 0.8346, 0.1654, 0.5], ["Sn", "1d", "1/3", "2/3", 0.5]], "relaxed_in": "r²SCAN", "before_relaxation": {"source": "a calculated one from the Alexandria database", "space_group": "P-6m2", "cell": {"a": 5.147, "c": 4.179}, "sites": [["Ni", "1a", 0, 0, 0], ["Ni", "3j", 0.5083, 0.4917, 0], ["Ni", "3k", 0.835, 0.165, 0.5], ["Sn", "1d", "1/3", "2/3", 0.5]]}}, "run_times": {"relaxation_and_ground_state": ["The learned potential PET-OMat, first guess at the structure, which DFT may not use (8 atoms): 7 s on 4 vCPUs (AMD EPYC).", "r²SCAN single point, 15 runs: from 10 s (8 atoms, 150 k-points, spin-polarised) to 5.3 min (16 atoms, 384 k-points, spin-polarised, light settings) on 4 vCPUs, summing to 19 min.", "r²SCAN relaxation, 4 runs (spin-polarised): from 57 s (8 atoms, 576 k-points, 4 steps) to 1.8 min (16 atoms, 243 k-points, 5 steps) on 4 vCPUs, summing to 5.5 min.", "r²SCAN single point with band energies (8 atoms, 1,200 k-points, bands at 209 k-points, spin-polarised): 64 s on 4 vCPUs (AMD EPYC 9R45).", "r²SCAN single point with density of states (8 atoms, 252 k-points, 2,016-point k-mesh for the density of states, spin-polarised): 64 s on 4 vCPUs (Intel Xeon Platinum 8259CL).", "r²SCAN+SOC single point with density of states (8 atoms, 252 k-points, 2,016-point k-mesh for the density of states): 96 s on 4 vCPUs (Intel Xeon 6975P-C).", "Together these used 1.9 vCPU-hours."]}}